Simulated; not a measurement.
{"formula": "Cs2RbPa2O7", "space_group": "I4/mmm", "property": "electric field gradients and quadrupole couplings", "method": {"name": "r²SCAN", "program": "dft", "known_error": "In our tests on 74 crystals, 83 quadrupole couplings of various elements lay typically 10% from the measured ones, and within 25% four times in five, though small ones can be far off."}, "notes": ["The gradients are for atoms at rest. Vzz is the tensor's principal value of largest size. A coupling is the size of eQVzz/h, for the isotope's tabulated quadrupole moment Q (Stone, IAEA, INDC(NDS)-0833, 2021). A site's number counts its element's sites in the structure's order.", "Spin–orbit coupling is left out, which can move the gradients at and beside Pa. In our tests it moved some heavy elements' by next to nothing, and Bi's in Bi₂Se₃ by over half.", "The remaining notes are on the crystal's structure and ground state.", "Few compounds of Pa have been made, so a missing competing phase is likelier than usual."], "caution": "Some of these results are doubtful; see the notes after them.", "structure": {"cell": {"a": 4.421, "c": 23.804}, "sites": [["Cs", "4e", 0, 0, 0.1919], ["Rb", "2a", 0, 0, 0], ["Pa", "4e", 0, 0, 0.4083], ["O", "2b", 0, 0, 0.5], ["O", "4e", 0, 0, 0.3239], ["O", "8g", 0, 0.5, 0.0906]], "relaxed_in": "r²SCAN", "starting_structure": "a calculated one from the Alexandria database"}, "values": {"sites": {"Cs": {"Vzz_1e21_V_per_m2": 1.45, "asymmetry": 0.0, "isotope": "133Cs", "quadrupole_coupling_size_MHz": 0.12, "highest_NQR_line_MHz": 0.026}, "Rb": {"Vzz_1e21_V_per_m2": -0.31, "asymmetry": 0.0, "Vzz_axis": "along c", "isotope": "87Rb", "quadrupole_coupling_size_MHz": 0.985, "highest_NQR_line_MHz": 0.493}, "Pa": {"Vzz_1e21_V_per_m2": null}, "O1": {"Vzz_1e21_V_per_m2": 5.19, "asymmetry": 0.0, "isotope": "17O", "quadrupole_coupling_size_MHz": 3.22, "highest_NQR_line_MHz": 0.965}, "O2": {"Vzz_1e21_V_per_m2": 3.04, "asymmetry": 0.0, "isotope": "17O", "quadrupole_coupling_size_MHz": 1.88, "highest_NQR_line_MHz": 0.565}, "O3": {"Vzz_1e21_V_per_m2": -0.97, "asymmetry": 0.63, "isotope": "17O", "quadrupole_coupling_size_MHz": 0.598, "highest_NQR_line_MHz": 0.168}}}, "ground_state": {"method": "r²SCAN", "program": "dft", "energy_above_hull_meV_per_atom": 31, "magnetic_order": "none"}, "notes_on_the_results": {"notes": ["In 10²¹ V/m², Vzz comes out as +38.2 (asymmetry 0.00) at Pa. That isn't given as a value, since the f shell may be partly filled, and this calculation can't be relied on for which of its orbitals are filled.", "At Cs, O1, O2 and O3, a coarser mesh of k-points may change the gradient by up to a quarter, or by 0.04 × 10²¹ V/m² where it is small.", "The remaining notes are on the crystal's structure and ground state.", "The ground state's Fermi level lies about 0.4 eV below a gap of about 3.4 eV, with 1 hole between them for every 12 atoms.", "By the formula's charges, its anions' p bands have holes, which r²SCAN tends to spread too far. A real crystal would probably trap those, on single anions or between two, and so have a gap.", "Spin–orbit coupling takes the ground state's density of states at the Fermi level from 0.47 to 0.31 per eV per atom."]}, "run_times": {"this_property": ["r²SCAN single point with electric field gradients (12 atoms, 800 k-points): 13 s on 16 vCPUs (AMD EPYC).", "r²SCAN single point with electric field gradients (12 atoms, 512 k-points): 59 s on 4 vCPUs (Intel Xeon).", "Together these used 7.4 vCPU-minutes."]}}